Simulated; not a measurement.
{"material": "β-AlIn₀.₅Ga₀.₅O₃/β-Al₀.₇₅Ga₁.₂₅O₃ on β-Al₀.₇₅Ga₁.₂₅O₃(010)", "family": "junctions of β-Ga₂O₃'s alloys", "design": {"substrate": "beta-Al0.75Ga1.25O3", "face": "010", "first": "beta-AlIn0.5Ga0.5O3", "second": "beta-Al0.75Ga1.25O3"}, "junction": "β-AlIn₀.₅Ga₀.₅O₃/β-Al₀.₇₅Ga₁.₂₅O₃ on β-Al₀.₇₅Ga₁.₂₅O₃(010)", "structure": "β-gallia", "substrate": "β-Al₀.₇₅Ga₁.₂₅O₃", "face": "(010)", "method": {"program": "dft", "version": "0.2.0 for most permittivities and relaxations of superlattices", "settings": "PAW at 520 eV. Each layer is relaxed in r²SCAN as a strained bulk crystal. Its band edges are those of a dielectric-dependent hybrid, which is PBE0 with its share of exact exchange set once to the inverse of the layer's electronic permittivity in r²SCAN. r²SCAN adds the shifts from a finer k-mesh and from spin–orbit coupling. The potentials at the atoms of an r²SCAN superlattice line up the two layers, whose middles are held while the interfaces relax, and the barriers are the mean of its two interfaces'."}, "check_against_measurements": {"summary": "The barrier for electrons was compared with 10 measured junctions of β-(Al,Ga)₂O₃ on β-Ga₂O₃ (Bhuiyan et al., 2020, 2021 and 2023; Wakabayashi et al., 2018), each a valence offset from photoemission plus measured gaps, with up to 52% Al, which was rounded to eighths. Its mean error was 0.07 eV in a value and 0.12 eV in a change between two junctions, but nine of the ten come from one laboratory and are uncertain by 0.15 to 0.2 eV, and four are on (100), which isn't offered here since its calculated value depends by up to 0.2 eV on where the alloy's cell is cut. The barrier for holes, on which the type of alignment rests, failed its check, and the face's effect, alloys with In or more Al, other substrates and the gaps are unchecked.", "properties": {"barrier for electrons": {"bar": "met", "least_change_taken_as_resolved": "0.2 eV"}}, "failed": {"barrier for holes": "an error in a change of 0.133 eV, against a bar of 0.06 and 0.125 for predicting no change"}}, "warnings": "An alloy is one small ordered cell, the interfaces are undoped, and the atoms don't vibrate. Whether a layer could be grown, or would relax its strain, separate or take another structure, is untested.", "definitions": "The barrier for electrons is the second layer's conduction edge less the first's, and that for holes is the first's valence edge less the second's. Of the four methods, the last is the result, and the only one that the check against measurements speaks of. The substrate only sets the lattice in the plane. Strain is positive under tension, against a lattice that in an alloy is interpolated linearly between calculated ones.", "barriers_from_the_first_layer_into_the_second_eV": {"r²SCAN": {"electrons": 0.817, "holes": -0.122}, "HSE06": {"electrons": 0.872, "holes": -0.108}, "dielectric-dependent hybrid": {"electrons": 0.892, "holes": -0.11}, "that hybrid with spin–orbit coupling": {"electrons": 0.892, "holes": -0.111}}, "calculated_alignment": "staggered (type II)", "layers": [{"material": "β-AlIn₀.₅Ga₀.₅O₃", "is_an_ordered_model_of_an_alloy": true, "strains_along_the_cell_vectors_in_the_plane_percent": [-1.39, -2.49], "principal_strains_in_the_plane_percent": [-3.13, -1.13], "strain_along_the_growth_percent": 1.91, "mean_bonds_A": {"In–O": 2.12, "Al–O": 1.967, "Al–O in tetrahedra": 1.78, "Ga–O in tetrahedra": 1.826}, "electronic_permittivity_r2scan": 3.44, "share_of_exact_exchange": 0.291, "orbitals_of_the_edges_r2scan": {"valence": {"O 2p": 0.968, "Al 3p": 0.019}, "conduction": {"O 2s": 0.267, "O 2p": 0.134, "In 5s": 0.201, "In 5p": 0.023, "Al 3s": 0.103, "Al 3p": 0.01, "Ga 4s": 0.245, "Ga 4p": 0.016}}, "gap_eV": {"r²SCAN": 2.994, "HSE06": 4.06, "dielectric-dependent hybrid": 5.19, "that hybrid with spin–orbit coupling": 5.191}, "structure_before_relaxing_A": {"symbols": ["O", "O", "O", "O", "O", "O", "O", "O", "O", "O", "O", "O", "In", "In", "Al", "Al", "Al", "Al", "Ga", "Ga"], "cell": [[5.738, 0.0, 0.0], [-2.903396, 11.732079, 0.0], [0.0, 0.0, 3.108013]], "positions": [[0.15212, 1.935793, 0.0], [2.728206, 2.02965, 0.0], [0.034582, 5.819111, 0.0], [2.800022, 5.912968, 0.0], [0.106397, 9.70243, 0.0], [2.682484, 9.796286, 0.0], [4.25172, 0.046928, 1.554007], [1.558095, 3.83639, 1.554007], [4.134182, 3.930247, 1.554007], [-1.299578, 7.801833, 1.554007], [1.276508, 7.895689, 1.554007], [-1.417117, 11.685151, 1.554007], [2.949113, 3.988907, 0.0], [-0.114509, 7.743172, 0.0], [1.337189, 1.877133, 1.554007], [1.497415, 9.854947, 1.554007], [4.300404, 1.055887, 0.0], [-1.4658, 10.676192, 0.0], [-0.014102, 4.810153, 1.554007], [2.848706, 6.921927, 1.554007]]}, "structure_after_relaxing_A": {"symbols": ["O", "O", "O", "O", "O", "O", "O", "O", "O", "O", "O", "O", "In", "In", "Al", "Al", "Al", "Al", "Ga", "Ga"], "cell": [[5.738, 0.0, 0.0], [-2.903396, 11.732079, 0.0], [0.0, 0.0, 3.12667]], "positions": [[0.156765, 1.722646, 0.0], [2.681827, 1.765903, 0.0], [0.054874, 5.706491, 0.0], [2.77973, 6.025588, -0.0], [0.152777, 9.966177, -0.0], [2.677839, 10.009433, -0.0], [4.28904, 0.126129, 1.563335], [1.450362, 3.601768, 1.563335], [4.248766, 3.760828, 1.563335], [-1.414163, 7.971251, 1.563335], [1.384242, 8.130312, 1.563335], [-1.454437, 11.60595, 1.563335], [2.908094, 3.896261, 0.0], [-0.07349, 7.835818, 0.0], [1.268246, 1.681987, 1.563335], [1.566358, 10.050092, 1.563335], [4.291212, 0.966576, 0.0], [-1.456608, 10.765503, 0.0], [0.008581, 4.726771, 1.563335], [2.826023, 7.005308, 1.563335]]}}, {"material": "β-Al₀.₇₅Ga₁.₂₅O₃", "is_an_ordered_model_of_an_alloy": true, "strains_along_the_cell_vectors_in_the_plane_percent": [0.0, 0.0], "principal_strains_in_the_plane_percent": [-0.0, 0.0], "strain_along_the_growth_percent": -0.58, "mean_bonds_A": {"Al–O": 1.932, "Ga–O": 1.984, "Ga–O in tetrahedra": 1.841}, "electronic_permittivity_r2scan": 3.44, "share_of_exact_exchange": 0.29, "orbitals_of_the_edges_r2scan": {"valence": {"O 2p": 0.985, "Ga 3d": 0.005}, "conduction": {"O 2s": 0.309, "O 2p": 0.053, "Al 3s": 0.129, "Ga 4s": 0.496, "Ga 4p": 0.012}}, "gap_eV": {"r²SCAN": 3.689, "HSE06": 4.825, "dielectric-dependent hybrid": 5.972, "that hybrid with spin–orbit coupling": 5.973}, "structure_before_relaxing_A": {"symbols": ["O", "O", "O", "O", "O", "O", "O", "O", "O", "O", "O", "O", "Al", "Al", "Al", "Ga", "Ga", "Ga", "Ga", "Ga"], "cell": [[5.738, 0.0, 0.0], [-2.903396, 11.732079, 0.0], [0.0, 0.0, 2.991]], "positions": [[0.15212, 1.935793, 0.0], [2.728206, 2.02965, 0.0], [0.034582, 5.819111, 0.0], [2.800022, 5.912968, 0.0], [0.106397, 9.70243, 0.0], [2.682484, 9.796286, 0.0], [4.25172, 0.046928, 1.4955], [1.558095, 3.83639, 1.4955], [4.134182, 3.930247, 1.4955], [-1.299578, 7.801833, 1.4955], [1.276508, 7.895689, 1.4955], [-1.417117, 11.685151, 1.4955], [2.949113, 3.988907, 0.0], [-0.114509, 7.743172, 0.0], [1.337189, 1.877133, 1.4955], [1.497415, 9.854947, 1.4955], [4.300404, 1.055887, 0.0], [-1.4658, 10.676192, 0.0], [-0.014102, 4.810153, 1.4955], [2.848706, 6.921927, 1.4955]]}, "structure_after_relaxing_A": {"symbols": ["O", "O", "O", "O", "O", "O", "O", "O", "O", "O", "O", "O", "Al", "Al", "Al", "Ga", "Ga", "Ga", "Ga", "Ga"], "cell": [[5.738, 0.0, 0.0], [-2.903396, 11.732079, 0.0], [0.0, 0.0, 2.973587]], "positions": [[0.208004, 1.953868, 0.0], [2.710891, 2.075685, 0.0], [0.019542, 5.85516, 0.0], [2.798989, 5.834285, 0.0], [0.080509, 9.649936, 0.0], [2.70541, 9.78351, 0.0], [4.257364, 0.053898, 1.486793], [1.571164, 3.815975, 1.486793], [4.086894, 3.926455, 1.486793], [-1.266184, 7.754303, 1.486793], [1.24166, 7.859703, 1.486793], [-1.412066, 11.775427, 1.486793], [2.919724, 3.990357, 0.0], [-0.10968, 7.711602, 0.0], [1.368629, 1.90306, 1.486793], [1.4819, 9.856323, 1.486793], [4.317412, 1.122059, 0.0], [-1.453386, 10.705687, 0.0], [-0.030738, 4.787496, 1.486793], [2.850003, 6.906006, 1.486793]]}}], "superlattice": {"thicknesses_A": {"β-Al₀.₇₅Ga₁.₂₅O₃": 10.4, "β-AlIn₀.₅Ga₀.₅O₃": 10.9}, "atoms_held": [2, 5, 9, 12, 16, 19, 22, 25, 29, 32, 36, 39, 44, 47, 50, 53, 58, 61, 64, 67, 71, 74, 78, 81, 85, 88, 93, 96, 100, 103, 107, 110, 113, 116, 121, 124, 127, 130, 135, 138], "structure_before_relaxing_A": {"symbols": ["O", "O", "O", "O", "O", "O", "O", "O", "O", "O", "O", "O", "O", "O", "O", "O", "O", "O", "O", "O", "O", "O", "O", "O", "O", "O", "O", "O", "O", "O", "O", "O", "O", "O", "O", "O", "O", "O", "O", "O", "O", "O", "Al", "Al", "Al", "Al", "Al", "Al", "Al", "Al", "Al", "Al", "Ga", "Ga", "Ga", "Ga", "Ga", "Ga", "Ga", "Ga", "Ga", "Ga", "Ga", "Ga", "Ga", "Ga", "Ga", "Ga", "Ga", "Ga", "O", "O", "O", "O", "O", "O", "O", "O", "O", "O", "O", "O", "O", "O", "O", "O", "O", "O", "O", "O", "O", "O", "O", "O", "O", "O", "O", "O", "O", "O", "O", "O", "O", "O", "O", "O", "O", "O", "O", "O", "O", "O", "In", "In", "In", "In", "In", "In", "In", "Al", "Al", "Al", "Al", "Al", "Al", "Al", "Al", "Al", "Al", "Al", "Al", "Al", "Al", "Ga", "Ga", "Ga", "Ga", "Ga", "Ga", "Ga"], "cell": [[5.738, 0.0, 0.0], [-2.903396, 11.732079, 0.0], [0.0, 0.0, 21.350899]], "positions": [[0.208004, 1.953868, 0.0], [0.208004, 1.953868, 2.973587], [0.208004, 1.953868, 5.947174], [0.208004, 1.953868, 8.920761], [2.710891, 2.075685, 2.973587], [2.710891, 2.075685, 5.947174], [2.710891, 2.075685, 8.920761], [0.019542, 5.85516, 0.0], [0.019542, 5.85516, 2.973587], [0.019542, 5.85516, 5.947174], [0.019542, 5.85516, 8.920761], [2.798989, 5.834285, 2.973587], [2.798989, 5.834285, 5.947174], [2.798989, 5.834285, 8.920761], [0.080509, 9.649936, 0.0], [0.080509, 9.649936, 2.973587], [0.080509, 9.649936, 5.947174], [0.080509, 9.649936, 8.920761], [2.70541, 9.78351, 2.973587], [2.70541, 9.78351, 5.947174], [2.70541, 9.78351, 8.920761], [4.257364, 0.053898, 1.486793], [4.257364, 0.053898, 4.46038], [4.257364, 0.053898, 7.433967], [1.571164, 3.815975, 1.486793], [1.571164, 3.815975, 4.46038], [1.571164, 3.815975, 7.433967], [1.571164, 3.815975, 10.407554], [4.086894, 3.926455, 1.486793], [4.086894, 3.926455, 4.46038], [4.086894, 3.926455, 7.433967], [-1.266184, 7.754303, 1.486793], [-1.266184, 7.754303, 4.46038], [-1.266184, 7.754303, 7.433967], [-1.266184, 7.754303, 10.407554], [1.24166, 7.859703, 1.486793], [1.24166, 7.859703, 4.46038], [1.24166, 7.859703, 7.433967], [1.49133, 0.043348, 1.486793], [1.49133, 0.043348, 4.46038], [1.49133, 0.043348, 7.433967], [1.49133, 0.043348, 10.407554], [2.919724, 3.990357, 0.0], [2.919724, 3.990357, 2.973587], [2.919724, 3.990357, 5.947174], [2.919724, 3.990357, 8.920761], [-0.10968, 7.711602, 2.973587], [-0.10968, 7.711602, 5.947174], [-0.10968, 7.711602, 8.920761], [1.368629, 1.90306, 1.486793], [1.368629, 1.90306, 4.46038], [1.368629, 1.90306, 7.433967], [1.4819, 9.856323, 1.486793], [1.4819, 9.856323, 4.46038], [1.4819, 9.856323, 7.433967], [1.4819, 9.856323, 10.407554], [4.317412, 1.122059, 0.0], [4.317412, 1.122059, 2.973587], [4.317412, 1.122059, 5.947174], [4.317412, 1.122059, 8.920761], [-1.453386, 10.705687, 2.973587], [-1.453386, 10.705687, 5.947174], [-1.453386, 10.705687, 8.920761], [-0.030738, 4.787496, 1.486793], [-0.030738, 4.787496, 4.46038], [-0.030738, 4.787496, 7.433967], [2.850003, 6.906006, 1.486793], [2.850003, 6.906006, 4.46038], [2.850003, 6.906006, 7.433967], [2.850003, 6.906006, 10.407554], [0.156765, 1.722646, 11.97089], [0.156765, 1.722646, 15.09756], [0.156765, 1.722646, 18.22423], [2.681827, 1.765903, 11.97089], [2.681827, 1.765903, 15.09756], [2.681827, 1.765903, 18.22423], [2.681827, 1.765903, 0.0], [0.054874, 5.706491, 11.97089], [0.054874, 5.706491, 15.09756], [0.054874, 5.706491, 18.22423], [2.77973, 6.025588, 11.97089], [2.77973, 6.025588, 15.09756], [2.77973, 6.025588, 18.22423], [2.77973, 6.025588, 0.0], [0.152777, 9.966177, 11.97089], [0.152777, 9.966177, 15.09756], [0.152777, 9.966177, 18.22423], [2.677839, 10.009433, 11.97089], [2.677839, 10.009433, 15.09756], [2.677839, 10.009433, 18.22423], [2.677839, 10.009433, 0.0], [4.28904, 0.126129, 10.407554], [4.28904, 0.126129, 13.534224], [4.28904, 0.126129, 16.660894], [4.28904, 0.126129, 19.787564], [1.450362, 3.601768, 13.534224], [1.450362, 3.601768, 16.660894], [1.450362, 3.601768, 19.787564], [4.248766, 3.760828, 10.407554], [4.248766, 3.760828, 13.534224], [4.248766, 3.760828, 16.660894], [4.248766, 3.760828, 19.787564], [-1.414163, 7.971251, 13.534224], [-1.414163, 7.971251, 16.660894], [-1.414163, 7.971251, 19.787564], [1.384242, 8.130312, 10.407554], [1.384242, 8.130312, 13.534224], [1.384242, 8.130312, 16.660894], [1.384242, 8.130312, 19.787564], [-1.454437, 11.60595, 13.534224], [-1.454437, 11.60595, 16.660894], [-1.454437, 11.60595, 19.787564], [2.908094, 3.896261, 11.97089], [2.908094, 3.896261, 15.09756], [2.908094, 3.896261, 18.22423], [-0.07349, 7.835818, 11.97089], [-0.07349, 7.835818, 15.09756], [-0.07349, 7.835818, 18.22423], [-0.07349, 7.835818, 0.0], [1.268246, 1.681987, 10.407554], [1.268246, 1.681987, 13.534224], [1.268246, 1.681987, 16.660894], [1.268246, 1.681987, 19.787564], [1.566358, 10.050092, 13.534224], [1.566358, 10.050092, 16.660894], [1.566358, 10.050092, 19.787564], [4.291212, 0.966576, 11.97089], [4.291212, 0.966576, 15.09756], [4.291212, 0.966576, 18.22423], [-1.456608, 10.765503, 11.97089], [-1.456608, 10.765503, 15.09756], [-1.456608, 10.765503, 18.22423], [-1.456608, 10.765503, 0.0], [0.008581, 4.726771, 10.407554], [0.008581, 4.726771, 13.534224], [0.008581, 4.726771, 16.660894], [0.008581, 4.726771, 19.787564], [2.826023, 7.005308, 13.534224], [2.826023, 7.005308, 16.660894], [2.826023, 7.005308, 19.787564]]}, "structure_after_relaxing_A": {"symbols": ["O", "O", "O", "O", "O", "O", "O", "O", "O", "O", "O", "O", "O", "O", "O", "O", "O", "O", "O", "O", "O", "O", "O", "O", "O", "O", "O", "O", "O", "O", "O", "O", "O", "O", "O", "O", "O", "O", "O", "O", "O", "O", "Al", "Al", "Al", "Al", "Al", "Al", "Al", "Al", "Al", "Al", "Ga", "Ga", "Ga", "Ga", "Ga", "Ga", "Ga", "Ga", "Ga", "Ga", "Ga", "Ga", "Ga", "Ga", "Ga", "Ga", "Ga", "Ga", "O", "O", "O", "O", "O", "O", "O", "O", "O", "O", "O", "O", "O", "O", "O", "O", "O", "O", "O", "O", "O", "O", "O", "O", "O", "O", "O", "O", "O", "O", "O", "O", "O", "O", "O", "O", "O", "O", "O", "O", "O", "O", "In", "In", "In", "In", "In", "In", "In", "Al", "Al", "Al", "Al", "Al", "Al", "Al", "Al", "Al", "Al", "Al", "Al", "Al", "Al", "Ga", "Ga", "Ga", "Ga", "Ga", "Ga", "Ga"], "cell": [[5.738, 0.0, 0.0], [-2.903396, 11.732079, 0.0], [0.0, 0.0, 21.350899]], "positions": [[0.218001, 1.864554, -0.069019], [0.218969, 1.939114, 2.949221], [0.208004, 1.953868, 5.947174], [0.229281, 1.868986, 8.948306], [2.707031, 2.05383, 2.974967], [2.710891, 2.075685, 5.947174], [2.707327, 2.027674, 8.907068], [0.041357, 5.70415, -0.050706], [0.017534, 5.84327, 2.950052], [0.019542, 5.85516, 5.947174], [0.040272, 5.88789, 8.929005], [2.764683, 5.789807, 2.995236], [2.798989, 5.834285, 5.947174], [2.780031, 5.80178, 8.929627], [0.117483, 9.905457, -0.106056], [0.091158, 9.66962, 2.968365], [0.080509, 9.649936, 5.947174], [0.094312, 9.689768, 8.913794], [2.699604, 9.850556, 2.963942], [2.70541, 9.78351, 5.947174], [2.6861, 9.852869, 8.954978], [4.261318, 0.09198, 1.457216], [4.257364, 0.053898, 4.46038], [4.259061, 0.068508, 7.443597], [1.563466, 3.768735, 1.465384], [1.571164, 3.815975, 4.46038], [1.561722, 3.802893, 7.434341], [1.525976, 3.720782, 10.322752], [4.056921, 3.907522, 1.504602], [4.086894, 3.926455, 4.46038], [4.091336, 3.929927, 7.403236], [-1.386346, 7.791433, 1.679868], [-1.266184, 7.754303, 4.46038], [-1.272391, 7.75268, 7.404611], [-1.341003, 7.83681, 10.22094], [1.304762, 7.920262, 1.592545], [1.24166, 7.859703, 4.46038], [1.249036, 7.867103, 7.423866], [1.481092, -0.009335, 1.40025], [1.49133, 0.043348, 4.46038], [1.49434, 0.023179, 7.443721], [1.470019, -0.047576, 10.51566], [2.889975, 3.917869, 0.031553], [2.908556, 3.954019, 2.992562], [2.919724, 3.990357, 5.947174], [2.906824, 3.936258, 8.855195], [-0.102813, 7.733186, 3.025191], [-0.10968, 7.711602, 5.947174], [-0.091987, 7.766658, 8.851261], [1.365684, 1.840067, 1.441854], [1.368629, 1.90306, 4.46038], [1.36692, 1.867577, 7.445862], [1.546368, 9.92885, 1.432034], [1.4819, 9.856323, 4.46038], [1.4874, 9.887971, 7.446839], [1.532661, 9.952292, 10.494561], [4.307403, 1.082683, -0.089443], [4.323558, 1.114868, 2.965553], [4.317412, 1.122059, 5.947174], [4.316069, 1.102495, 8.962356], [-1.435191, 10.72222, 2.947159], [-1.453386, 10.705687, 5.947174], [-1.445698, 10.713973, 8.959171], [-0.044516, 4.719799, 1.493605], [-0.030738, 4.787496, 4.46038], [-0.031048, 4.798067, 7.440733], [2.813369, 6.839769, 1.508904], [2.850003, 6.906006, 4.46038], [2.849495, 6.894737, 7.43933], [2.833666, 6.944975, 10.362382], [0.157438, 1.811769, 11.994553], [0.156765, 1.722646, 15.09756], [0.151464, 1.79187, 18.222997], [2.698782, 1.838794, 11.967349], [2.681827, 1.765903, 15.09756], [2.691135, 1.800563, 18.230742], [2.697878, 2.00784, -0.020986], [0.019366, 5.648467, 11.982317], [0.054874, 5.706491, 15.09756], [-0.029887, 5.641833, 18.250642], [2.798803, 6.069492, 11.987986], [2.77973, 6.025588, 15.09756], [2.713236, 6.011369, 18.191842], [2.784581, 5.827937, -0.052522], [0.12469, 9.901945, 12.022898], [0.152777, 9.966177, 15.09756], [0.147275, 9.932634, 18.223304], [2.715655, 9.931552, 12.05469], [2.677839, 10.009433, 15.09756], [2.685421, 9.99924, 18.201984], [2.720636, 9.941492, -0.127128], [4.270842, 0.116433, 10.50809], [4.289028, 0.118258, 13.535666], [4.28904, 0.126129, 16.660894], [4.285414, 0.095889, 19.712588], [1.479948, 3.620459, 13.525499], [1.450362, 3.601768, 16.660894], [1.524407, 3.680983, 19.879359], [4.168573, 3.857616, 10.216443], [4.245688, 3.735766, 13.522259], [4.248766, 3.760828, 16.660894], [4.118737, 3.816145, 19.990232], [-1.406654, 7.969713, 13.524519], [-1.414163, 7.971251, 16.660894], [-1.465456, 7.897962, 19.776481], [1.29223, 7.95168, 10.305683], [1.352913, 8.11196, 13.523201], [1.384242, 8.130312, 16.660894], [1.361364, 8.070582, 19.788053], [-1.446658, 11.638809, 13.548267], [-1.454437, 11.60595, 16.660894], [-1.434214, 11.675593, 19.743522], [2.953492, 3.972198, 11.916021], [2.908094, 3.896261, 15.09756], [2.936914, 3.925065, 18.266373], [-0.123259, 7.759394, 11.914203], [-0.07349, 7.835818, 15.09756], [-0.087131, 7.777673, 18.23702], [-0.151844, 7.779892, 0.014837], [1.331611, 1.792121, 10.478785], [1.284782, 1.723315, 13.552696], [1.268246, 1.681987, 16.660894], [1.324595, 1.770436, 19.747427], [1.541589, 10.02135, 13.563326], [1.566358, 10.050092, 16.660894], [1.5415, 9.99841, 19.724001], [4.303071, 1.026926, 12.021705], [4.291212, 0.966576, 15.09756], [4.301557, 0.995768, 18.197768], [-1.453311, 10.755943, 12.025094], [-1.456608, 10.765503, 15.09756], [-1.450325, 10.75375, 18.215877], [-1.454677, 10.775304, -0.09497], [-0.002998, 4.752493, 10.366556], [0.011009, 4.702298, 13.549456], [0.008581, 4.726771, 16.660894], [-0.031496, 4.653012, 19.822409], [2.817274, 7.027001, 13.550165], [2.826023, 7.005308, 16.660894], [2.781753, 6.906961, 19.802051]]}}, "run_times": ["r²SCAN relaxation of a strained layer in the DFT code, 2 runs (20 atoms): 23 to 28 s each on 16 vCPUs (AMD EPYC).", "r²SCAN bands and permittivity of a strained layer in the DFT code, 2 runs (20 atoms): 78 to 89 s each on 16 vCPUs (AMD EPYC).", "r²SCAN, HSE06, dielectric-dependent hybrid and spin–orbit levels of a strained layer in the DFT code, 2 runs (20 atoms): 82 to 86 s each on 16 vCPUs (AMD EPYC).", "r²SCAN relaxation of the superlattice (140 atoms): 120 s on 16 vCPUs (AMD EPYC)."]}